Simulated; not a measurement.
{"material": "amorphous SiO₂/largely crystalline HfO₂ with an oxide layer of 75% Sn and 25% Nb", "family": "dipole layers between amorphous silica and largely crystalline hafnia", "design": {"dopant": "Sn", "codopant": "Nb", "share": 25}, "added_cations_1e14_per_cm2": {"Nb": 1.81, "Sn": 5.44}, "method": "Learned potentials made this structure. NEP89 quenched the two films, and PET-MAD relaxed them, and then, with every mass set to 25 u, melted the middle of the stack at 5000 K, held it at 3200 K for 4.5 ps, cooled it to 1400 K in 9 ps and then to 100 K, and relaxed it. r²SCAN at 500 eV (PAW, Γ point, dipole correction) then relaxed it for up to 12 steps, towards 0.12 eV/Å. Atoms tagged 0 stayed where the potentials put them, and those tagged 2 moved as one body. The undoped stacks' and crystalline oxides' values were calculated beforehand in the DFT code, with the same PAW files. A threshold shift is the vacuum step of a blank, which is the same stack with a layer of HfO₂, less this stack's.", "check_against_measurements": "This method missed its check: for six elements, differences between mean shifts were 0.32 V off, where 0.25 was allowed and predicting no change gives 0.44. That supports a large change's direction, and not its size. The other quantities are unchecked. No measured shift was compared for Nb. No measured shift was compared for Sn.", "limits": "There is no silicon channel, gate metal or fixed charge, and the layer was put at the interface by hand. The potentials have no explicit long-range electrostatics. PET-MAD's energies favour large dipoles more than r²SCAN's do, so it probably exaggerates differences between layers. The slab's free faces can set its gap. The melt's height is fixed by an assumed volume for each oxide, which the added thickness mostly repeats.", "note": "This is one small glass. Its step scatters from glass to glass by 0.6 to 1.2 V, depending on the layer, so only the mean of many is a prediction. A state's shares are as the DFT code divides it among the atoms, and another division would give other shares.", "zero_of_the_shifts": "The blank only adds HfO₂ to HfO₂, which should shift nothing, yet its vacuum step lies 0.26 ± 0.05 V from that of the stack with no layer, for an unknown cause. So the zero of these shifts is unsure by about that much, and those from the blank were mostly more negative than the measured ones. This layer's mean shift is negative from the blank and positive from the stack with no layer, so the calculation doesn't show which way it moves a threshold.", "threshold_shift_of_all_cells_V": {"mean": -0.129, "standard_error": 0.076, "cells": 112, "mean_from_the_stack_with_no_layer": 0.129}, "r2SCAN": {"vacuum_step_hafnia_less_silica_eV": -1.726, "slab_gap_eV": 3.377, "highest_filled_state_shares": {"O": 0.96, "Si": 0.0, "Hf": 0.01, "Sn": 0.02, "Nb": 0.0}, "lowest_empty_state_shares": {"O": 0.44, "Si": 0.01, "Hf": 0.07, "Sn": 0.13, "Nb": 0.35}, "threshold_shift_V": 0.344, "largest_force_left_eV_per_angstrom": 0.071, "dopants": {"Nb": {"effective_coordination_number": 5.33, "oxygen_bond_angstrom": 1.959, "share_of_its_oxygens_on_Si": 0.0, "share_of_its_oxygens_on_Hf": 0.91}, "Sn": {"effective_coordination_number": 5.17, "oxygen_bond_angstrom": 2.044, "share_of_its_oxygens_on_Si": 0.27, "share_of_its_oxygens_on_Hf": 0.73}}, "Si_O_Si_bridges": 44, "oxygens_on_one_Si": 8, "O_O_bonds": 0}, "structure_from_the_learned_potentials": {"cell_angstrom": [10.5, 10.5, 30.0], "elements": "O O O O O O O O Si O Si O O O Si O Si O O Si O Si O O Si Si Si O O O Si O O O Si O Si O O O Si O O O O O O O O Si Si Si Si O Si O O O O Si O O Si O Si O Si O O O Si Si Hf O O Hf Hf O O O O Hf O O O O O Hf O Hf O O O O Hf O O Hf O Hf O Hf O O O O O O Hf O O O O Hf Hf Hf O Hf O O Hf O O O Hf O Hf O O O Hf Hf O O Hf O Hf O O O Hf O Hf O Sn Sn O O O O O O O Sn Nb O Sn O O Sn O Nb O O O O Sn O O", "tags": "0010101011011011001010000001111001010101011010001010001011110011101010112121222212122121111211212112121222112222121121221121221221221121111212111111111111111111111111111", "positions_angstrom": [[5.346, 7.885, 5.753], [6.791, 5.822, 6.154], [8.203, 9.571, 10.361], [0.037, 2.566, 6.969], [6.653, 3.414, 12.195], [3.437, 4.273, 8.388], [8.518, 5.234, 12.375], [1.665, 0.792, 6.0], [3.55, 8.907, 11.398], [6.839, 1.352, 10.629], [1.586, 2.216, 6.763], [7.211, 4.899, 10.099], [0.376, 9.183, 10.533], [2.336, 8.826, 7.499], [7.957, 0.58, 9.752], [1.807, 3.59, 10.207], [7.77, 0.373, 6.601], [4.191, 5.452, 6.129], [4.958, 1.459, 12.483], [1.474, 7.513, 7.975], [7.331, 1.068, 13.326], [8.383, 5.905, 6.423], [7.542, 0.557, 8.197], [5.347, 9.317, 7.949], [9.937, 8.491, 6.213], [5.214, 8.133, 9.064], [2.143, 9.734, 6.138], [0.489, 4.238, 12.376], [7.408, 8.149, 12.722], [3.862, 8.51, 9.865], [9.629, 10.056, 11.06], [5.153, 6.782, 8.148], [8.458, 3.424, 8.288], [2.453, 2.339, 12.398], [2.932, 2.97, 9.203], [3.118, 10.454, 11.475], [5.375, 6.476, 6.551], [5.138, 3.746, 14.368], [8.534, 5.994, 8.048], [2.304, 8.022, 11.909], [9.028, 3.075, 6.79], [3.05, 7.358, 16.657], [9.812, 4.891, 10.105], [8.937, 9.77, 6.302], [0.042, 6.789, 11.741], [9.098, 7.178, 5.676], [3.725, 9.862, 5.697], [1.899, 6.135, 7.196], [9.493, 1.027, 10.25], [8.52, 4.809, 9.158], [6.168, 7.665, 11.862], [2.922, 4.879, 6.957], [5.168, 9.394, 6.32], [10.449, 7.977, 7.667], [3.05, 0.844, 16.96], [0.84, 8.941, 5.434], [6.287, 7.833, 10.236], [9.596, 10.021, 12.652], [9.601, 9.262, 18.801], [1.931, 3.772, 11.809], [6.382, 10.398, 5.888], [2.355, 1.893, 8.149], [1.032, 7.766, 10.934], [3.946, 2.173, 10.183], [6.51, 1.805, 12.164], [8.192, 1.866, 6.093], [3.611, 1.474, 11.631], [2.261, 3.598, 6.165], [1.541, 7.121, 9.538], [8.988, 4.465, 5.938], [9.968, 5.284, 11.672], [7.077, 4.87, 11.716], [3.928, 2.478, 24.141], [1.633, 9.372, 18.951], [2.639, 4.231, 24.511], [5.469, 2.789, 15.999], [1.262, 4.23, 23.041], [0.14, 9.48, 22.745], [7.92, 5.973, 22.551], [7.914, 9.475, 22.55], [6.006, 0.979, 17.067], [3.924, 9.478, 24.142], [4.543, 9.425, 19.121], [5.393, 5.979, 22.743], [5.078, 7.728, 24.562], [7.028, 9.657, 18.733], [2.666, 9.478, 22.559], [5.624, 4.391, 19.214], [4.3, 6.079, 18.902], [0.244, 4.338, 19.057], [7.491, 3.093, 15.906], [7.884, 7.727, 24.503], [6.82, 0.662, 20.867], [2.558, 4.759, 15.32], [1.261, 7.731, 23.043], [0.859, 2.384, 19.306], [2.633, 0.728, 24.513], [2.976, 9.528, 20.493], [2.304, 3.87, 17.899], [3.93, 5.978, 24.139], [9.621, 6.116, 18.927], [6.513, 4.229, 23.036], [1.43, 1.055, 17.093], [10.325, 7.731, 24.566], [5.08, 4.228, 24.564], [2.636, 7.731, 24.515], [9.294, 0.855, 20.282], [1.572, 4.299, 20.86], [9.173, 9.478, 24.134], [2.67, 5.982, 22.558], [0.142, 2.48, 22.745], [5.389, 9.48, 22.746], [4.021, 4.025, 20.35], [9.175, 2.479, 24.135], [4.605, 8.353, 15.818], [0.304, 0.47, 18.829], [5.076, 0.729, 24.566], [2.648, 2.382, 20.355], [7.883, 0.731, 24.499], [10.323, 0.729, 24.563], [0.294, 7.727, 19.368], [9.095, 0.993, 17.432], [7.886, 4.231, 24.512], [6.765, 7.916, 20.776], [6.506, 0.73, 23.034], [7.916, 2.487, 22.551], [8.256, 9.558, 20.416], [0.145, 5.981, 22.75], [10.327, 4.227, 24.565], [1.534, 0.593, 20.858], [1.259, 0.73, 23.041], [9.174, 5.977, 24.137], [6.834, 4.288, 20.919], [4.057, 0.852, 20.743], [6.509, 7.73, 23.033], [4.085, 7.664, 20.695], [2.902, 5.928, 20.493], [3.415, 2.059, 15.873], [1.568, 7.678, 20.95], [2.668, 2.476, 22.559], [8.29, 5.973, 20.482], [5.39, 2.48, 22.746], [8.137, 2.573, 20.387], [10.401, 2.425, 15.254], [7.962, 9.72, 13.772], [3.973, 5.202, 13.86], [1.645, 6.124, 18.875], [9.382, 4.246, 20.74], [9.339, 7.773, 20.828], [4.628, 6.883, 14.483], [6.801, 6.055, 19.083], [3.034, 4.912, 12.189], [4.974, 4.242, 17.223], [3.122, 5.545, 17.218], [5.51, 7.716, 19.249], [10.494, 4.179, 16.971], [1.583, 3.105, 16.085], [6.414, 2.533, 19.137], [8.884, 3.306, 18.562], [7.497, 10.097, 16.798], [6.325, 9.42, 15.195], [9.121, 2.735, 16.65], [3.558, 9.979, 16.35], [5.719, 7.815, 17.37], [5.976, 6.018, 12.133], [4.849, 8.538, 12.288], [5.483, 0.731, 19.197], [8.91, 9.638, 15.514], [3.63, 1.408, 18.406]]}, "structure_after_r2SCAN": {"cell_angstrom": [10.5, 10.5, 30.0], "elements": "O O O O O O O O Si O Si O O O Si O Si O O Si O Si O O Si Si Si O O O Si O O O Si O Si O O O Si O O O O O O O O Si Si Si Si O Si O O O O Si O O Si O Si O Si O O O Si Si Hf O O Hf Hf O O O O Hf O O O O O Hf O Hf O O O O Hf O O Hf O Hf O Hf O O O O O O Hf O O O O Hf Hf Hf O Hf O O Hf O O O Hf O Hf O O O Hf Hf O O Hf O Hf O O O Hf O Hf O Sn Sn O O O O O O O Sn Nb O Sn O O Sn O Nb O O O O Sn O O", "tags": "0010101011011011001010000001111001010101011010001010001011110011101010112121222212122121111211212112121222112222121121221121221221221121111212111111111111111111111111111", "positions_angstrom": [[5.346, 7.885, 5.753], [6.791, 5.822, 6.154], [8.22, 9.587, 10.357], [0.037, 2.566, 6.969], [6.686, 3.452, 12.143], [3.437, 4.273, 8.388], [8.536, 5.284, 12.375], [1.665, 0.792, 6.0], [3.553, 8.965, 11.389], [6.837, 1.367, 10.592], [1.586, 2.216, 6.763], [7.215, 4.958, 10.097], [0.411, 9.221, 10.463], [2.336, 8.826, 7.499], [7.97, 0.593, 9.742], [1.826, 3.598, 10.223], [7.77, 0.373, 6.601], [4.191, 5.452, 6.129], [5.01, 1.497, 12.491], [1.474, 7.513, 7.975], [7.45, 1.145, 13.241], [8.383, 5.905, 6.423], [7.542, 0.557, 8.197], [5.347, 9.317, 7.949], [9.937, 8.491, 6.213], [5.214, 8.133, 9.064], [2.143, 9.734, 6.138], [0.55, 4.33, 12.378], [7.415, 8.202, 12.738], [3.872, 8.542, 9.866], [9.664, 10.078, 11.015], [5.153, 6.782, 8.148], [8.458, 3.424, 8.288], [2.525, 2.43, 12.431], [2.932, 2.97, 9.203], [3.14, 10.513, 11.501], [5.375, 6.476, 6.551], [5.292, 3.976, 14.277], [8.534, 5.994, 8.048], [2.304, 8.077, 11.896], [9.028, 3.075, 6.79], [3.207, 7.673, 16.655], [9.81, 4.876, 10.113], [8.937, 9.77, 6.302], [0.028, 6.846, 11.698], [9.098, 7.178, 5.676], [3.725, 9.862, 5.697], [1.899, 6.135, 7.196], [9.5, 1.05, 10.229], [8.52, 4.809, 9.158], [6.183, 7.728, 11.863], [2.922, 4.879, 6.957], [5.168, 9.394, 6.32], [10.449, 7.977, 7.667], [3.244, 1.142, 16.889], [0.84, 8.941, 5.434], [6.296, 7.853, 10.238], [9.671, 10.012, 12.607], [9.814, 9.594, 18.731], [1.991, 3.848, 11.813], [6.382, 10.398, 5.888], [2.355, 1.893, 8.149], [1.047, 7.805, 10.907], [3.964, 2.198, 10.187], [6.551, 1.847, 12.122], [8.192, 1.866, 6.093], [3.649, 1.532, 11.651], [2.261, 3.598, 6.165], [1.563, 7.123, 9.536], [8.988, 4.465, 5.938], [9.989, 5.326, 11.662], [7.1, 4.918, 11.71], [4.165, 2.823, 24.057], [1.848, 9.713, 18.872], [2.876, 4.576, 24.427], [5.672, 3.094, 15.931], [1.499, 4.574, 22.957], [0.377, 9.825, 22.661], [8.157, 6.318, 22.466], [8.152, 9.82, 22.466], [6.192, 1.281, 16.983], [4.162, 9.823, 24.058], [4.762, 9.763, 19.061], [5.63, 6.324, 22.659], [5.316, 8.073, 24.478], [7.237, 9.977, 18.657], [2.903, 9.823, 22.474], [5.839, 4.726, 19.136], [4.517, 6.403, 18.821], [0.461, 4.662, 18.966], [7.678, 3.416, 15.82], [8.121, 8.072, 24.419], [7.043, 1.003, 20.781], [2.75, 5.041, 15.244], [1.499, 8.076, 22.959], [1.067, 2.707, 19.236], [2.871, 1.073, 24.429], [3.192, 9.866, 20.411], [2.524, 4.179, 17.844], [4.167, 6.323, 24.055], [9.835, 6.438, 18.85], [6.75, 4.574, 22.952], [1.624, 1.374, 17.01], [10.562, 8.076, 24.482], [5.318, 4.573, 24.48], [2.873, 8.076, 24.43], [9.502, 1.19, 20.184], [1.794, 4.634, 20.778], [9.41, 9.823, 24.05], [2.907, 6.327, 22.474], [0.38, 2.825, 22.661], [5.626, 9.825, 22.662], [4.243, 4.359, 20.27], [9.412, 2.824, 24.051], [4.742, 8.622, 15.754], [0.515, 0.8, 18.749], [5.313, 1.074, 24.482], [2.874, 2.722, 20.263], [8.12, 1.076, 24.415], [10.56, 1.074, 24.479], [0.509, 8.053, 19.282], [9.266, 1.286, 17.298], [8.123, 4.576, 24.428], [6.988, 8.256, 20.695], [6.743, 1.075, 22.95], [8.154, 2.832, 22.467], [8.475, 9.885, 20.333], [0.382, 6.326, 22.666], [10.564, 4.572, 24.481], [1.76, 0.93, 20.774], [1.497, 1.074, 22.957], [9.412, 6.322, 24.053], [7.058, 4.628, 20.828], [4.282, 1.199, 20.67], [6.746, 8.075, 22.949], [4.306, 7.991, 20.613], [3.111, 6.256, 20.405], [3.616, 2.367, 15.822], [1.793, 8.017, 20.86], [2.905, 2.821, 22.475], [8.513, 6.303, 20.394], [5.627, 2.825, 22.661], [8.354, 2.903, 20.295], [10.604, 2.738, 15.178], [8.043, 9.797, 13.729], [4.146, 5.429, 13.73], [1.859, 6.442, 18.794], [9.6, 4.566, 20.647], [9.566, 8.103, 20.745], [4.765, 7.07, 14.501], [7.017, 6.392, 19.002], [3.102, 4.997, 12.149], [5.186, 4.563, 17.14], [3.343, 5.839, 17.129], [5.717, 8.038, 19.175], [10.719, 4.468, 16.897], [1.788, 3.403, 16.031], [6.619, 2.865, 19.041], [9.094, 3.615, 18.465], [7.652, 10.388, 16.712], [6.445, 9.688, 15.126], [9.312, 3.04, 16.555], [3.744, 10.275, 16.28], [5.907, 8.143, 17.295], [5.976, 6.065, 12.154], [4.855, 8.588, 12.278], [5.696, 1.062, 19.122], [9.024, 9.774, 15.461], [3.813, 1.707, 18.339]]}, "run_times": ["melt and quench of 2 cells with the learned potential PET-MAD, 64 runs (169 atoms): 3,264 to 5,570 s each on 4 vCPUs (AMD EPYC, Intel Xeon).", "r²SCAN relaxation, 126 runs (169 atoms): 157 to 1,310 s each on 16 vCPUs (AMD EPYC, Intel Xeon).", "HSE06 single point, 3 runs (169 atoms): 434 to 859 s each on 16 vCPUs (AMD EPYC, Intel Xeon)."]}